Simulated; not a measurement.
{"formula": "Cs2Ce2HfSe6", "space_group": "C2/m", "property": "relaxed structure and formation energy", "method": {"name": "r²SCAN+rVV10", "program": "dft", "known_error": "On compounds with a large volume per atom in our tests, it missed measured formation enthalpies by 0.06 eV per atom and volumes by 1.7% on average. Its competing phases and elements may have used any of our builds. Put on one zero, their energies agreed within 0.13 meV per atom in nine of ten, but about one magnetic run in fifty ended in another state."}, "notes": ["A learned potential took the relaxation's first steps, and DFT finished it. No distortion of lower symmetry was looked for, except any that an order of spins or orbitals brings, so the crystal may be unstable against one.", "The values with spin–orbit coupling rest on a further run, with no atom moved and the spins started along c. All the others leave it out.", "The hull is built from a list of measured and predicted phases of these elements, in the same method. Most of those were relaxed by a learned potential and then loosely by DFT, which in a few left the potential's cell as it was.", "In our tests the cohesive energies of 22 transition metals missed by 0.4 eV per atom on average, and a compound carries its elements' errors in proportion.", "A label such as Se1 counts that element's sites, in the structure's order.", "The formation energy is relative to bcc Cs, fcc Ce, hcp Hf and trigonal Se.", "Our list of phases has no other structure of this formula, so none was compared.", "r²SCAN leaves the 4f electron of trivalent Ce at the Fermi level, which can make an insulator a metal. A partly filled 4f shell has several states in r²SCAN, and a calculation can end in one that is up to 0.1 eV per atom above the lowest.", "Beside the open 4f shell of trivalent Ce, Eu or Yb, the gap in r²SCAN+rVV10 usually opens at the 4f levels, and was 4 to 8 times too narrow in our tests on five oxides.", "r²SCAN+rVV10 can choose the wrong magnetic order, or give one to a crystal that really has none.", "The moment on Ce is the spin alone, without the orbital moment, which opposes the spin and is usually larger."], "caution": "Some of these results are doubtful; see the notes after them.", "values": {"formation_energy_eV_per_atom": -1.876, "energy_above_hull_meV_per_atom": 23, "cohesive_energy_eV_per_atom": 4.89, "band_gap_eV": 0.76, "gap_is_direct": true, "least_direct_gap_eV": 0.76, "density_g_per_cm3": 5.16, "volume_Å3_per_atom": 35.04, "magnetic_order": "antiferromagnetic", "kind_of_order_is_decided_in_this_method": false, "net_moment_μB_per_formula_unit": 0.0, "formation_energy_with_spin_orbit_eV_per_atom": -1.874, "band_gap_with_spin_orbit_eV": 0.72, "dimensions_of_bonding": 3, "is_polar": false, "nearest_neighbours_Å": {"Hf–Se": 2.7, "Ce–Se": 2.97, "Cs–Se": 3.57}, "neighbours": {"Cs": "6 Se (2 at 3.57, 2 at 3.59 and 2 at 3.66 Å)", "Ce": "6 Se (4 at 2.97 and 2 at 2.98 Å) [CeSe₆ octahedron, angles 80 to 96°]", "Hf": "6 Se (2 at 2.70 and 4 at 2.71 Å) [HfSe₆ octahedron]", "Se1": "1 Hf at 2.70 Å, 2 Ce at 2.97 Å and 2 Cs at 3.57 Å", "Se2": "1 Hf at 2.71 Å, 2 Ce at 2.97 and 2.98 Å and 2 Cs at 3.59 and 3.66 Å"}, "lowest_mixture_of_other_formulas": [{"formula": "CsCeSe2", "space_group": "R-3m", "share_of_atoms": 0.364, "formation_energy_eV_per_atom": -2.023, "structure_is_by_analogy": true}, {"formula": "Ce2HfSe5", "space_group": "Pnma", "share_of_atoms": 0.364, "formation_energy_eV_per_atom": -1.983, "structure_is_from": "the Materials Project"}, {"formula": "Cs2HfSe3", "space_group": "Cmcm", "share_of_atoms": 0.273, "formation_energy_eV_per_atom": -1.623, "structure_is_by_analogy": true}], "energy_above_that_mixture_meV_per_atom": 23}, "structure": {"cell": {"a": 7.307, "b": 12.523, "c": 8.801, "beta": 106.82}, "sites": [["Cs", "4g", 0, 0.1732, 0], ["Ce", "4h", 0, 0.3334, 0.5], ["Hf", "2c", 0, 0, 0.5], ["Se", "4i", 0.2395, 0, 0.3167], ["Se", "8j", 0.2181, 0.1524, 0.6847]], "relaxed_in": "r²SCAN+rVV10", "before_relaxation": {"source": "a calculated one from the Alexandria database", "space_group": "C2/m", "cell": {"a": 7.322, "b": 12.536, "c": 8.921, "beta": 106.35}, "sites": [["Cs", "4g", 0, 0.1712, 0], ["Ce", "4h", 0, 0.3335, 0.5], ["Hf", "2c", 0, 0, 0.5], ["Se", "4i", 0.2432, 0, 0.3189], ["Se", "8j", 0.2174, 0.1537, 0.6822]]}}, "notes_on_the_results": {"notes": ["The lowest orders that were compared lie within 1 meV per magnetic atom of each other, so in this method the crystal would order only below about 10 K, if at all, unless other pairs of spins couple more strongly.", "Through its 6 Se, Ce shares edges with 3 Ce and 3 Hf. Through its 6 Se, Hf shares edges with 6 Ce. That count leaves out Cs.", "The magnetic order is undecided, since the lowest states are too close to rank with confidence.", "The gap depends on the order: in r²SCAN+rVV10 and on the same k-points, another state, with a net moment of 2.0 μB per formula unit, has a gap that is 0.10 eV narrower.", "The band gap is direct, at the zone-boundary point k = (0, 1, 0). Here k is in the reciprocal axes of the conventional cell."]}, "run_times": {"relaxation_and_ground_state": ["The learned potential PET-MAD, first guess at the structure, which DFT may not use (11 atoms): 14 s on 4 vCPUs (AMD EPYC).", "r²SCAN+rVV10 single point, 4 runs (11 atoms, spin-polarised): from 2.1 min (32 k-points, light settings) to 2.8 min (24 k-points) on 4 vCPUs (Intel Xeon), summing to 9.7 min.", "r²SCAN+rVV10 single point, 9 runs (spin-polarised): from 30 s (11 atoms, 42 k-points, light settings) to 3.2 min (11 atoms, 128 k-points) on 16 vCPUs (Intel Xeon), summing to 8.8 min.", "r²SCAN+rVV10 relaxation, 4 runs (11 atoms, spin-polarised): from 85 s (48 k-points, 2 steps) to 5.0 min (48 k-points, 6 steps) on 16 vCPUs (Intel Xeon), summing to 14 min.", "r²SCAN+rVV10 single point (11 atoms, 32 k-points, light settings): 20 s on 4 vCPUs (Intel Xeon).", "r²SCAN+rVV10 single point, 2 runs (22 atoms, 18 k-points, spin-polarised, light settings): 50 to 57 s each on 16 vCPUs.", "r²SCAN+rVV10 single point with band energies, 3 runs (11 atoms, spin-polarised): from 64 s (32 k-points, bands at 9 k-points) to 3.6 min (100 k-points, bands at 105 k-points) on 16 vCPUs (Intel Xeon), summing to 7.0 min.", "r²SCAN+rVV10+SOC single point with band energies (11 atoms, 32 k-points, bands at 9 k-points): 11 min on 16 vCPUs (Intel Xeon).", "Together these used 12 vCPU-hours."]}}